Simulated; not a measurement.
{"title": "Ligand's removal by a reducing agent's fragment, on bare Mo(110): first SiMe₃F dissociates at its bond to F; and in this step the two parts join again and leave", "sort": "ligand's removal by a reducing agent's fragment", "process": "Steps of this sort occur in the reducing step of a metal's deposition. These molecules and this surface are one of many combinations that were calculated for comparison, and need not be a working process.", "equation": "F* + SiMe₃* → SiMe₃F", "notation": "A star marks what is bound to the surface. Me is methyl.", "surface": "bare Mo(110), carrying the product of SiMe₃F → SiMe₃* + F*. Its Si atom is bonded to three Mo of the face's own", "molecules": ["SiMe₃F, fluorotrimethylsilane"], "series": [{"series": "on several surfaces: first SiMe₃F dissociates at its bond to F; and in this step the two parts join again and leave", "what_changes": "the surface", "here": "bare Mo(110)"}, {"series": "on bare Mo(110): first SiMe₃L dissociates at its bond to L; and in this step the two parts join again and leave", "what_changes": "the ligand L", "here": "F"}, {"series": "on bare Mo(110): first a precursor of Si dissociates at its bond to F; and in this step the two parts join again and leave", "what_changes": "the rest of the precursor", "here": "SiMe₃F"}], "method": {"slab": "The slab was cut from the bulk crystal, with 4 atomic layers. The lowest 2 are held at the bulk's places. The cell has r²SCAN+rVV10's own lattice constants. For this record DFT relaxed all but the 32 held atoms of the slab's 78 (Mo₆₄SiC₃H₉F), in a periodic cell of 10.89 by 10.89 Å at 109° (1.12 nm²) that is 25 Å high.", "dft": "Plane-wave PAW DFT in our DFT code, with a cutoff of 570 eV (around which the plane waves fade out), a 3×3 mesh of k-points centred on Γ, Gaussian smearing of 0.2 eV and a dipole correction. Each gas is one molecule in a box, at the same cutoff. Structures were converged on r²SCAN+rVV10's own forces, to 0.03 eV/Å unless a doubt says otherwise, by our optimiser, in which a learned potential only chooses the next point. Each energy is then a single point with a search for lower electronic states, magnetic ones included. The values in rev-vdW-DF2 and RPBE are such single points on r²SCAN+rVV10's structures, and not those methods' own minima or saddles. RPBE has no dispersion term, so can put a state that dispersion binds, as it does a large adsorbed molecule, far too high.", "search": "Paths were searched with the potential PET-MAD (PET-MAD-S 1.6, learned from r²SCAN without spin), with D3(BJ) added. From 1 choice of reacting atoms it relaxed 194 poses with the bonds half made, tried to climb from 6 of them to saddles, and drove the bonds from 20 other starts, and found 13 paths, repeats included. A second learned potential made 70 further searches for saddles. 3 of the lowest paths were then tried in DFT. The record gives one that runs downhill from the gas if there is one, and otherwise the lowest, preferring those without side reactions. Each saddle has a negative curvature in DFT, and was followed down on both sides. A lower path, or another reaction altogether, may exist.", "zero_point_terms": "They are harmonic, from the vibrations of 20 atoms at and around the reacting bonds, with all the others held. Each is for r²SCAN+rVV10's own states, and needn't suit a method whose value is between others.", "warnings": "The optimiser's points go through the program's interface for dynamics, which can warn of a trajectory's energy whenever the search jumps to an unrelated structure. A real change of electronic state at a given structure shows against its single point, and is then listed as a doubt."}, "known_errors": ["This sort of step hasn't been checked against measurements. Where 17 of our saddles' energies from the gas were set against experiments, mostly for small molecules on silicon and metals, r²SCAN+rVV10 was off by 0.38 eV on average (70% of their mean size), and too low in 16. On the same structures the error was 0.30 eV (55%) in rev-vdW-DF2, 0.28 eV (51%) in RPBE.", "In 97 random steps of this kind, searched with one potential, a second search with twice the tries found a path more than 0.1 eV lower, or one with no barrier, in 16, where barriers averaged 0.9 eV. Three slower ones hadn't ended, and neither search can find a mechanism that wasn't among its routes.", "On our structures, mostly of non-metals, VASP's single points repeated 133 of r²SCAN+rVV10's barriers to 0.008 eV on average (1% of their mean size), and 159 reaction energies to 0.012 eV (1%). A finer k-mesh moved such values by under 0.01 eV on average (under 1%), and by 0.17 eV at most.", "Energies are electronic ones, extrapolated to no smearing, with no zero-point, thermal or entropy terms and no spin–orbit coupling. They hold for this slab and coverage, and the slab's size wasn't varied for this case."], "reacting_bonds": {"site_and_mechanism": "from neighbouring sites", "bonds_to_form": ["Si65–F78"], "bonds_free_to_break_or_stay": ["Si65–Mo59", "Si65–Mo60", "Si65–Mo64", "F78–Mo49", "F78–Mo52", "F78–Mo53", "C70–Mo59", "C74–Mo64"]}, "outcome": "Two saddles were found on the path. The path's largest rise is from the surface before the step to the products apart.", "values": [{"quantity": "barrier", "definition": "The energy of saddle 2 less that of the surface before the step. It's the path's largest rise from a minimum to a later saddle. The path itself starts 0.10 eV above the latter, and no barrier between those two was calculated.", "eV": {"r²SCAN+rVV10": 1.37, "rev-vdW-DF2": 1.27, "RPBE": 1.19}, "agreement": "The slab's 2 methods with dispersion span 0.10 eV, or 7% of r²SCAN+rVV10's value.", "zero_point_term_to_add_eV": {"r²SCAN+rVV10": 0.01}}, {"quantity": "reverse barrier", "definition": "The energy of saddle 2 less that of the path's end. It's the largest such rise on the way back from the path's end.", "eV": {"r²SCAN+rVV10": 0.64, "rev-vdW-DF2": 0.68, "RPBE": 1.16}, "agreement": "The slab's 2 methods with dispersion span 0.04 eV, or 6% of r²SCAN+rVV10's value.", "zero_point_term_to_add_eV": {"r²SCAN+rVV10": -0.05}}, {"quantity": "largest rise", "definition": "Each method's own largest rise from one state to a later one, between the reactants and the products, among the states that it calculated. In r²SCAN+rVV10 it's from the surface before the step to the products apart.", "eV": {"r²SCAN+rVV10": 1.41, "rev-vdW-DF2": 1.27, "RPBE": 1.19}, "agreement": "The slab's 2 methods with dispersion span 0.14 eV, or 10% of r²SCAN+rVV10's value.", "zero_point_term_to_add_eV": {"r²SCAN+rVV10": 0.04}}, {"quantity": "reaction energy", "definition": "The energy of the products apart less that of the surface before the step. It's negative where the step releases energy. The surface after was relaxed from this path's end, and may not be in its lowest form.", "eV": {"r²SCAN+rVV10": 1.41, "rev-vdW-DF2": 1.13, "RPBE": -0.21}, "agreement": "The slab's 2 methods with dispersion agree on the sign, and span 0.28 eV, or 20% of r²SCAN+rVV10's value. RPBE, without dispersion, has the opposite sign to r²SCAN+rVV10.", "zero_point_term_to_add_eV": {"r²SCAN+rVV10": 0.04}}, {"quantity": "reaction energy before anything leaves", "definition": "The energy of the path's end less that of the surface before the step.", "eV": {"r²SCAN+rVV10": 0.72, "rev-vdW-DF2": 0.6, "RPBE": 0.03}, "agreement": "The slab's 2 methods with dispersion agree on the sign, and span 0.12 eV, or 17% of r²SCAN+rVV10's value.", "zero_point_term_to_add_eV": {"r²SCAN+rVV10": 0.06}}, {"quantity": "desorption energy of what leaves", "definition": "The energy of the products apart less that of the path's end. It includes the surface's relaxation afterwards, and no barrier to it was searched for.", "eV": {"r²SCAN+rVV10": 0.69, "rev-vdW-DF2": 0.53, "RPBE": -0.23}, "agreement": "The slab's 2 methods with dispersion agree on the sign, and span 0.16 eV, or 23% of r²SCAN+rVV10's value. RPBE, without dispersion, has the opposite sign to r²SCAN+rVV10.", "zero_point_term_to_add_eV": {"r²SCAN+rVV10": -0.01}}], "rate_constants": {"about": "log₁₀ of rates in s⁻¹ over one saddle at one site, by harmonic transition-state theory. Each takes its method's energies, and r²SCAN+rVV10's quantum vibrations of the atoms that the zero-point terms cover, with those under 50 cm⁻¹ raised to that. The spread is that of the methods with dispersion. It isn't the whole error, since tunnelling, other paths, anharmonic motion and the other atoms' entropy are left out. None is given where a barrier is too low for the theory, or from a molecule that the method binds by under 3kT. They haven't been checked against measurements, and aren't rates of growth or etching.", "tables": [{"of": "From the surface before the step over saddle 2.", "rates": [{"celsius": 100, "log10_per_second": {"r²SCAN+rVV10": -6.0, "rev-vdW-DF2": -4.8, "RPBE": -3.6}, "spread_in_decades": 1.2}, {"celsius": 200, "log10_per_second": {"r²SCAN+rVV10": -2.1, "rev-vdW-DF2": -1.1, "RPBE": -0.2}, "spread_in_decades": 1.0}, {"celsius": 300, "log10_per_second": {"r²SCAN+rVV10": 0.4, "rev-vdW-DF2": 1.2, "RPBE": 2.0}, "spread_in_decades": 0.8}, {"celsius": 400, "log10_per_second": {"r²SCAN+rVV10": 2.2, "rev-vdW-DF2": 2.9, "RPBE": 3.5}, "spread_in_decades": 0.7}]}, {"of": "Backwards from the path's end over saddle 2. The molecule can desorb instead, so this doesn't rank gases by how readily they react.", "rates": [{"celsius": 100, "log10_per_second": {"r²SCAN+rVV10": 3.2, "rev-vdW-DF2": 2.7, "RPBE": null}, "spread_in_decades": 0.5}, {"celsius": 200, "log10_per_second": {"r²SCAN+rVV10": 4.8, "rev-vdW-DF2": 4.5, "RPBE": null}, "spread_in_decades": 0.3}, {"celsius": 300, "log10_per_second": {"r²SCAN+rVV10": 5.9, "rev-vdW-DF2": 5.6, "RPBE": null}, "spread_in_decades": 0.3}, {"celsius": 400, "log10_per_second": {"r²SCAN+rVV10": 6.7, "rev-vdW-DF2": 6.4, "RPBE": null}, "spread_in_decades": 0.3}]}]}, "notes": ["Where two minima follow each other on the path, the saddle between them wasn't located. They can differ in conformation or in bonding.", "A separate search over sites and conformers found no product of this equation alone that lies more than 0.05 eV below this path's."], "states": {"about": "All of these are r²SCAN+rVV10's, unless a key names another method. An atom's number is its place in the cell, and a bonded neighbour is any atom within about 1.3 times the sum of the covalent radii, which at a saddle can be a mere contact. Energies count from the surface before the step, with any arriving gas far away. An imaginary wavenumber is from DFT's curvature along a direction that the optimiser's model gave, so its size is a lower limit. Where a molecule has no bound empty level, its LUMO is a state of its box. A d band's centre is taken from 10 eV below the Fermi level to 5 eV above. The dipole is the whole cell's, and is positive where its positive end is on top.", "in_order": [{"state": "the surface before the step", "is": "a minimum", "energy_eV": 0.0, "lengths_Å": {"Si65–F78": 5.23, "Si65–Mo59": 2.77, "Si65–Mo60": 2.62, "Si65–Mo64": 2.74, "F78–Mo49": 2.13, "F78–Mo52": 2.29, "F78–Mo53": 2.32, "C70–Mo59": 2.63, "C74–Mo64": 2.63}, "bonded_neighbours_Å": {"Mo49": "F78 2.13, 10 Mo at 2.64 to 3.16", "Mo52": "F78 2.29, 10 Mo at 2.64 to 3.15", "Mo53": "F78 2.32, 10 Mo at 2.66 to 3.14", "Mo59": "H72 2.12, C70 2.63, 10 Mo at 2.73 to 3.17, Si65 2.77", "Mo60": "Si65 2.62, 10 Mo at 2.65 to 3.15", "Mo64": "H77 2.13, C74 2.63, 10 Mo at 2.72 to 3.16, Si65 2.74", "Si65": "C66 1.89, C70 1.92, C74 1.92, Mo60 2.62, Mo64 2.74, Mo59 2.77", "C70": "H71 1.09, H73 1.09, H72 1.13, Si65 1.92, Mo59 2.63", "C74": "H76 1.09, H75 1.09, H77 1.12, Si65 1.92, Mo64 2.63", "F78": "Mo49 2.13, Mo52 2.29, Mo53 2.32"}, "bader_charges_e": {"Mo49": 0.2, "Mo52": 0.13, "Mo53": 0.11, "Mo59": 0.14, "Mo60": 0.04, "Mo64": 0.13, "Si65": 1.84, "C70": -0.78, "C74": -0.76, "F78": -0.76}, "work_function_eV": 4.04, "d_band_centres_from_the_fermi_level_eV": {"Mo49": -0.35, "Mo52": -0.43, "Mo53": -0.4, "Mo59": -0.49, "Mo60": -0.45, "Mo64": -0.5}, "dipole_e_Å": 0.5}, {"state": "the path's start", "is": "a minimum", "energy_eV": 0.1, "lengths_Å": {"Si65–F78": 5.15, "Si65–Mo59": 2.69, "Si65–Mo60": 2.6, "Si65–Mo64": 2.67, "F78–Mo49": 2.13, "F78–Mo52": 2.29, "F78–Mo53": 2.34, "C70–Mo59": 2.71, "C74–Mo64": 2.71}}, {"state": "saddle 1", "is": "a saddle", "energy_eV": 0.16, "lengths_Å": {"Si65–F78": 4.67, "Si65–Mo59": 2.72, "Si65–Mo60": 2.59, "Si65–Mo64": 2.72, "F78–Mo49": 2.12, "F78–Mo52": 2.17, "F78–Mo53": 2.87, "C70–Mo59": 2.68, "C74–Mo64": 3.0}, "angles_deg": {"Mo59–Si65–F78": 110, "Mo60–Si65–F78": 100, "Mo64–Si65–F78": 45, "Mo49–F78–Si65": 91, "Mo52–F78–Si65": 81, "Mo53–F78–Si65": 151}, "imaginary_wavenumber_per_cm": 107, "bonded_neighbours_Å": {"Mo49": "F78 2.12, 10 Mo at 2.65 to 3.18", "Mo52": "F78 2.17, 10 Mo at 2.66 to 3.17", "Mo53": "10 Mo at 2.60 to 3.16", "Mo59": "H72 2.17, C70 2.68, 10 Mo at 2.70 to 3.16, Si65 2.72", "Mo60": "Si65 2.59, 10 Mo at 2.69 to 3.17, C66 2.70", "Mo64": "10 Mo at 2.64 to 3.16, Si65 2.72", "Si65": "C74 1.90, C66 1.90, C70 1.91, Mo60 2.59, Mo59 2.72, Mo64 2.72", "C70": "H73 1.09, H71 1.09, H72 1.12, Si65 1.91, Mo59 2.68", "C74": "H76 1.09, H77 1.10, H75 1.10, Si65 1.90", "F78": "Mo49 2.12, Mo52 2.17"}, "bader_charges_e": {"Mo49": 0.23, "Mo52": 0.19, "Mo53": -0.02, "Mo59": 0.12, "Mo60": 0.12, "Mo64": 0.07, "Si65": 1.87, "C70": -0.78, "C74": -0.76, "F78": -0.75}, "work_function_eV": 3.96, "dipole_e_Å": 0.54, "other_bonds_since_the_reactants": "Mo60–C66 formed, and Mo64–H77 parted"}, {"state": "intermediate 1", "is": "a minimum", "energy_eV": 0.13, "lengths_Å": {"Si65–F78": 4.35, "Si65–Mo59": 2.73, "Si65–Mo60": 2.62, "Si65–Mo64": 2.74, "F78–Mo49": 2.13, "F78–Mo52": 2.13, "F78–Mo53": 3.14, "C70–Mo59": 2.67, "C74–Mo64": 3.24}, "other_bonds_since_the_reactants": "Mo60–C66 and Mo60–H67 formed, and Mo64–H77 parted"}, {"state": "intermediate 2", "is": "a minimum", "energy_eV": 0.12, "lengths_Å": {"Si65–F78": 4.04, "Si65–Mo59": 2.7, "Si65–Mo60": 3.63, "Si65–Mo64": 2.73, "F78–Mo49": 2.13, "F78–Mo52": 2.15, "F78–Mo53": 3.11, "C70–Mo59": 2.65, "C74–Mo64": 4.02}, "other_bonds_since_the_reactants": "Mo63–Si65 and Mo63–C74 formed, and Mo64–H77 parted"}, {"state": "saddle 2", "is": "a saddle", "energy_eV": 1.37, "lengths_Å": {"Si65–F78": 1.74, "Si65–Mo59": 2.94, "Si65–Mo60": 3.82, "Si65–Mo64": 3.13, "F78–Mo49": 3.88, "F78–Mo52": 3.45, "F78–Mo53": 5.62, "C70–Mo59": 2.53, "C74–Mo64": 3.99}, "angles_deg": {"Mo59–Si65–F78": 104, "Mo60–Si65–F78": 70, "Mo64–Si65–F78": 42, "Mo49–F78–Si65": 157, "Mo52–F78–Si65": 118, "Mo53–F78–Si65": 145}, "imaginary_wavenumber_per_cm": 107, "bonded_neighbours_Å": {"Mo49": "10 Mo at 2.62 to 3.14", "Mo52": "10 Mo at 2.61 to 3.19", "Mo53": "10 Mo at 2.65 to 3.13", "Mo59": "H72 2.06, C70 2.53, 10 Mo at 2.70 to 3.17, Si65 2.94", "Mo60": "10 Mo at 2.62 to 3.16", "Mo64": "F78 2.16, 10 Mo at 2.69 to 3.17", "Si65": "F78 1.74, C74 1.88, C66 1.89, C70 1.94, Mo59 2.94, Mo63 3.08", "C70": "H71 1.09, H73 1.10, H72 1.13, Si65 1.94, Mo59 2.53", "C74": "H76 1.09, H75 1.09, H77 1.13, Si65 1.88", "F78": "Si65 1.74, Mo64 2.16"}, "bader_charges_e": {"Mo49": -0.07, "Mo52": -0.06, "Mo53": -0.07, "Mo59": 0.09, "Mo60": -0.06, "Mo64": 0.23, "Si65": 2.65, "C70": -0.81, "C74": -0.78, "F78": -0.89}, "work_function_eV": 4.07, "dipole_e_Å": 0.48, "other_bonds_since_the_reactants": "Mo63–Si65 and Mo63–H77 formed, and Mo64–H77 parted"}, {"state": "the path's end", "is": "a minimum", "energy_eV": 0.72, "lengths_Å": {"Si65–F78": 1.65, "Si65–Mo59": 4.48, "Si65–Mo60": 4.68, "Si65–Mo64": 3.81, "F78–Mo49": 3.95, "F78–Mo52": 3.67, "F78–Mo53": 5.74, "C70–Mo59": 3.82, "C74–Mo64": 4.41}, "bonded_neighbours_Å": {"Mo49": "10 Mo at 2.63 to 3.17", "Mo52": "10 Mo at 2.63 to 3.17", "Mo53": "10 Mo at 2.65 to 3.14", "Mo59": "10 Mo at 2.63 to 3.16", "Mo60": "10 Mo at 2.63 to 3.17", "Mo64": "F78 2.33, 10 Mo at 2.71 to 3.17", "Si65": "F78 1.65, C74 1.85, C70 1.85, C66 1.85", "C70": "H71 1.09, H73 1.09, H72 1.10, Si65 1.85", "C74": "H76 1.09, H75 1.09, H77 1.10, Si65 1.85", "F78": "Si65 1.65, Mo64 2.33"}, "bader_charges_e": {"Mo49": -0.08, "Mo52": -0.07, "Mo53": -0.08, "Mo59": -0.07, "Mo60": -0.07, "Mo64": 0.14, "Si65": 3.04, "C70": -0.79, "C74": -0.79, "F78": -0.91}, "work_function_eV": 3.74, "dipole_e_Å": 0.69, "other_bonds_since_the_reactants": "Mo64–F78 formed, and Mo59–H72 and Mo64–H77 parted"}, {"state": "the surface after the step", "is": "a minimum", "bonded_neighbours_Å": {"Mo49": "10 Mo at 2.65 to 3.14", "Mo52": "10 Mo at 2.65 to 3.14", "Mo53": "10 Mo at 2.65 to 3.14", "Mo59": "10 Mo at 2.65 to 3.14", "Mo60": "10 Mo at 2.65 to 3.14", "Mo64": "10 Mo at 2.65 to 3.14"}, "bader_charges_e": {"Mo49": -0.07, "Mo52": -0.07, "Mo53": -0.07, "Mo59": -0.07, "Mo60": -0.07, "Mo64": -0.07}, "work_function_eV": 4.74, "dipole_e_Å": 0.08}, {"state": "the leaving gas", "is": "a molecule of SiC₃H₉F", "lengths_Å": {"Si65–F78": 1.61}, "bonded_neighbours_Å": {"Si65": "F78 1.61, C66 1.86, C74 1.86, C70 1.86", "C70": "H72 1.09, H71 1.09, H73 1.09, Si65 1.86", "C74": "H77 1.09, H76 1.09, H75 1.09, Si65 1.86", "F78": "Si65 1.61"}, "bader_charges_e": {"Si65": 3.06, "C70": -0.75, "C74": -0.75, "F78": -0.88}, "homo_lumo_gap_eV": {"r²SCAN+rVV10": 7.31}}]}, "structures": {"about": "Positions in Å of the reacting groups and the atoms that hold them, with the vacuum along +z. The slab is periodic in its plane, so two bonded atoms may be printed a cell apart. The minima and saddles are r²SCAN+rVV10's.", "the path's start": "Mo49 3.56 5.19 12.60; Mo52 4.60 2.53 12.60; Mo53 -0.87 -5.16 12.62; Mo59 0.01 -0.05 12.68; Mo60 -0.93 2.59 12.66; Mo63 2.76 -0.02 12.56; Mo64 1.84 2.57 12.66; Si65 0.38 1.67 14.71; C66 -1.06 2.68 15.44; H67 -1.75 3.17 14.72; H68 -0.67 3.50 16.05; H69 -1.71 2.04 16.04; C70 0.24 -0.11 15.37; H71 -0.59 -0.17 16.08; H72 0.03 -0.95 14.66; H73 1.17 -0.40 15.86; C74 2.01 2.41 15.36; H75 2.60 1.64 15.87; H76 1.78 3.23 16.05; H77 2.73 2.87 14.64; F78 4.78 4.27 14.09", "saddle 1": "Mo49 3.56 5.15 12.64; Mo52 4.60 2.56 12.64; Mo53 -0.85 -5.12 12.56; Mo59 0.00 -0.04 12.69; Mo60 -0.94 2.59 12.67; Mo63 2.76 -0.02 12.56; Mo64 1.82 2.54 12.61; Si65 0.35 1.70 14.74; C66 -1.19 2.65 15.35; H67 -1.85 3.15 14.59; H68 -0.88 3.49 15.99; H69 -1.86 1.99 15.89; C70 0.21 -0.09 15.36; H71 -0.61 -0.16 16.08; H72 -0.01 -0.94 14.66; H73 1.15 -0.38 15.84; C74 1.85 2.48 15.61; H75 1.98 1.95 16.56; H76 1.67 3.54 15.81; H77 2.81 2.40 15.09; F78 4.37 4.01 14.23", "saddle 2": "Mo49 3.64 5.15 12.57; Mo52 4.56 2.57 12.56; Mo53 -0.90 -5.14 12.59; Mo59 0.00 0.00 12.73; Mo60 -0.93 2.57 12.57; Mo63 2.70 -0.02 12.66; Mo64 1.81 2.60 12.64; Si65 1.26 0.92 15.22; C66 0.88 1.60 16.93; H67 0.03 2.29 16.88; H68 1.73 2.17 17.33; H69 0.62 0.81 17.64; C70 -0.25 -0.29 15.23; H71 -1.04 0.23 15.77; H72 -0.79 -0.87 14.42; H73 0.14 -1.11 15.85; C74 2.85 -0.09 15.40; H75 2.63 -0.94 16.05; H76 3.59 0.55 15.88; H77 3.42 -0.58 14.56; F78 1.92 2.47 14.79", "the path's end": "Mo49 3.64 5.15 12.58; Mo52 4.55 2.57 12.57; Mo53 -0.90 -5.13 12.59; Mo59 -0.01 -0.01 12.58; Mo60 -0.92 2.57 12.57; Mo63 2.72 -0.01 12.57; Mo64 1.81 2.56 12.66; Si65 1.67 1.70 16.37; C66 1.77 2.96 17.72; H67 0.97 3.69 17.63; H68 2.72 3.50 17.67; H69 1.70 2.49 18.70; C70 0.03 0.85 16.31; H71 -0.79 1.55 16.09; H72 0.00 0.07 15.54; H73 -0.19 0.37 17.27; C74 3.10 0.53 16.36; H75 3.16 -0.01 17.31; H76 4.05 1.05 16.20; H77 3.00 -0.22 15.56; F78 1.80 2.61 14.99"}, "run_times": ["search for the lowest product with the learned potential PET-MAD and D3(BJ), 2 runs (78 atoms): 98 to 349 s each on 16 vCPUs (AMD EPYC, Intel Xeon).", "first guesses at the step's saddles with the learned potential PET-MAD and D3(BJ), 2 runs (78 atoms): 404 to 420 s each on 16 vCPUs (AMD EPYC, Intel Xeon).", "relaxations with a learned potential, and not DFT, 2 runs (64 to 78 atoms): 4 to 57 s each on one shared H100.", "checks of the proposed structures with the learned potential PET-MAD and D3(BJ), 2 runs (78 atoms): 15 to 80 s each on 8 vCPUs (AMD EPYC).", "r²SCAN+rVV10 relaxation in our DFT code, with the learned potential PET-MAD choosing the steps, 9 runs (64 to 78 atoms): 116 to 628 s each on 16 vCPUs (AMD EPYC, Intel Xeon).", "r²SCAN+rVV10 single point in our DFT code, with a search for lower electronic states, 15 runs (64 to 78 atoms): 660 to 4,004 s each on 16 vCPUs (AMD EPYC, Intel Xeon).", "r²SCAN+rVV10 relaxation of a molecule in our DFT code, with the learned potential PET-MAD choosing the steps, 3 runs (14 atoms): 33 to 42 s each on 8 vCPUs (AMD EPYC).", "r²SCAN+rVV10 single point of a molecule in our DFT code, with a search for lower electronic states, 3 runs (14 atoms): 42 to 82 s each on 8 vCPUs (AMD EPYC, AMD EPYC 9755).", "search for the step's paths with the learned potential PET-MAD and D3(BJ) (78 atoms): 2,680 s on 16 vCPUs (Intel Xeon).", "searches for saddles and their ends with a learned potential, and not DFT, 2 runs (78 atoms): 12 to 235 s each on one shared H100.", "r²SCAN+rVV10 search for saddles and their ends in our DFT code, with the learned potential PET-MAD choosing the steps (78 atoms): 3,835 s on 16 vCPUs (AMD EPYC).", "rev-vdW-DF2 single point of a molecule in our DFT code, with a search for lower electronic states (14 atoms): 139 s on 8 vCPUs (Intel Xeon).", "RPBE single point of a molecule in our DFT code, with a search for lower electronic states (14 atoms): 81 s on 8 vCPUs (Intel Xeon).", "rev-vdW-DF2 single point in our DFT code, with a search for lower electronic states (78 atoms): 759 s on 16 vCPUs (Intel Xeon).", "RPBE single point in our DFT code, with a search for lower electronic states (78 atoms): 1,318 s on 16 vCPUs (Intel Xeon).", "rev-vdW-DF2 single points on 4 structures in our DFT code, with a search for lower electronic states (78 atoms): 1,444 s on 16 vCPUs (AMD EPYC).", "RPBE single points on 4 structures in our DFT code, with a search for lower electronic states (78 atoms): 3,391 s on 16 vCPUs (AMD EPYC 9755).", "r²SCAN+rVV10 force constants by finite differences in our DFT code, 5 runs (64 to 78 atoms): 3,656 to 7,717 s each on 16 vCPUs (AMD EPYC, Intel Xeon).", "r²SCAN+rVV10 force constants by finite differences in our DFT code (14 atoms): 1,488 s on 8 vCPUs (Intel Xeon)."]}